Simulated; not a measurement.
{"formula": "Ag2HgSiTe2Se2", "space_group": "Fmm2", "property": "Raman spectrum", "method": {"name": "harmonic modes at Γ, from force constants by displacements in r²SCAN+rVV10, and Born charges and Raman tensors by perturbation theory in r²SCAN, with Placzek's formula for a powder's areas at 532 nm and 300 K, off resonance", "program": "The DFT code, with our own scripts for the modes, their symmetries and their areas", "known_error": "In our tests on 40 insulators, half of 110 measured Raman lines were met within 1.4%, and nine in ten within 7%."}, "notes": ["Strongest means of largest area. Widths aren't calculated, and a narrow line may stand taller.", "A mode whose frequency is imaginary or zero has no Raman strength.", "Only a few kinds of bond are examined in naming a mode's motion, so it may also stretch others.", "A negative frequency is an imaginary one.", "Stability away from Γ wasn't calculated.", "The values leave out spin–orbit coupling.", "The remaining notes are on the crystal's structure and ground state.", "r²SCAN+rVV10 puts Cu's and Ag's filled d levels too high, so such a compound's gap is typically 0.6 to 1.1 eV too narrow, and can close."], "caution": "Some of these results are doubtful; see the notes after them.", "structure": {"cell": {"a": 8.542, "b": 8.739, "c": 12.099}, "sites": [["Ag", "8b", 0.25, 0.25, 0], ["Hg", "4a", 0, 0, 0.2464], ["Si", "4a", 0, 0, 0.7229], ["Te", "8c", 0, 0.2215, 0.8571], ["Se", "8d", 0.2218, 0, 0.617]], "relaxed_in": "r²SCAN+rVV10", "starting_structure": "a calculated one from the Open Quantum Materials Database"}, "values": {"lines_allowed_by_symmetry": 21, "strongest_line_cm-1": null, "strongest_line_percent_of_area": null, "strongest_line_efficiency_1e-9_per_cm_per_sr": null, "total_efficiency_1e-9_per_cm_per_sr": null, "lines": [{"frequency_cm-1": -16, "symmetry": "B1", "area_percent_of_strongest": null, "kinetic_energy_and_motion": "Hg 56%, Ag 23%"}, {"frequency_cm-1": 21, "symmetry": "B2", "area_percent_of_strongest": null, "kinetic_energy_and_motion": "Ag 38%, Hg 30%, Te 20%"}, {"frequency_cm-1": 32, "symmetry": "A2", "area_percent_of_strongest": null, "kinetic_energy_and_motion": "Ag 73%, Te 19%"}, {"frequency_cm-1": 40, "symmetry": "A1", "area_percent_of_strongest": null, "kinetic_energy_and_motion": "Hg 64%, Te 17%"}, {"frequency_cm-1": 58, "symmetry": "B1", "area_percent_of_strongest": null, "kinetic_energy_and_motion": "Ag 58%, Se 33%"}, {"frequency_cm-1": 62, "symmetry": "B2", "area_percent_of_strongest": null, "kinetic_energy_and_motion": "Ag 68%, Te 27%"}, {"frequency_cm-1": 84, "symmetry": "B1", "area_percent_of_strongest": null, "kinetic_energy_and_motion": "Se 48%, Ag 31%, Hg 18%"}, {"frequency_cm-1": 114, "symmetry": "A1", "area_percent_of_strongest": null, "kinetic_energy_and_motion": "Ag 67%, Te 20%"}, {"frequency_cm-1": 114, "symmetry": "B2", "area_percent_of_strongest": null, "kinetic_energy_and_motion": "Te 37%, Ag 32%, Hg 24%"}, {"frequency_cm-1": 133, "symmetry": "A2", "area_percent_of_strongest": null, "kinetic_energy_and_motion": "Te 70%, Se 22%"}, {"frequency_cm-1": 133, "symmetry": "B1", "area_percent_of_strongest": null, "kinetic_energy_and_motion": "Te 49%, Ag 36%"}, {"frequency_cm-1": 136, "symmetry": "A1", "area_percent_of_strongest": null, "kinetic_energy_and_motion": "Te 81%"}, {"frequency_cm-1": 141, "symmetry": "B2", "area_percent_of_strongest": null, "kinetic_energy_and_motion": "Te 67%, Hg 21%"}, {"frequency_cm-1": 146, "symmetry": "A1", "area_percent_of_strongest": null, "kinetic_energy_and_motion": "Se 74%, Te 19%"}, {"frequency_cm-1": 157, "symmetry": "B1", "area_percent_of_strongest": null, "kinetic_energy_and_motion": "Se 64%, Ag 26%"}, {"frequency_cm-1": 170, "symmetry": "B2", "area_percent_of_strongest": null, "kinetic_energy_and_motion": "Se 65%, Ag 26%"}, {"frequency_cm-1": 178, "symmetry": "A2", "area_percent_of_strongest": null, "kinetic_energy_and_motion": "Se 71%, Ag 19%"}, {"frequency_cm-1": 188, "symmetry": "A1", "area_percent_of_strongest": null, "kinetic_energy_and_motion": "Se 70%, Te 28%"}, {"frequency_cm-1": 324, "symmetry": "B2", "area_percent_of_strongest": null, "kinetic_energy_and_motion": "Si 90%"}, {"frequency_cm-1": 378, "symmetry": "A1", "area_percent_of_strongest": null, "kinetic_energy_and_motion": "Si 85%; stretches Si–Se"}, {"frequency_cm-1": 383, "symmetry": "B1", "area_percent_of_strongest": null, "kinetic_energy_and_motion": "Si 82%, Se 17%; stretches Si–Se"}], "optical_modes_by_where_symmetry_allows_them": {"Raman": "3A2", "Raman and infrared": "6A1 + 6B1 + 6B2"}, "mean_electronic_permittivity": null}, "ground_state": {"method": "r²SCAN+rVV10", "program": "dft", "energy_above_hull_meV_per_atom": 77, "magnetic_order": "none"}, "notes_on_the_results": {"notes": ["In r²SCAN+rVV10 the crystal has almost no gap, so any laser would be in resonance.", "In r²SCAN+rVV10 the least direct gap is only 0.23 eV, under our limit of 0.3 eV, below which the response to a field may not be converged.", "In r²SCAN+rVV10 the least direct gap is only 0.23 eV, under our limit of 0.7 eV, below which a response of third order depends strongly on the gap, and may not be converged. So the lines' areas, the permittivity and any longitudinal frequency are unsettled, and nothing that rests on them counts as a value.", "Its lines under 50 cm⁻¹ aren't counted among the strongest, in the shares or in the efficiencies. They lie close to the laser's own line, and their areas go nearly as the inverse square of an unsure frequency. As calculated, and in percent of the strongest line above 50 cm⁻¹, those areas are 3 at 21, 11 at 32 and 189 at 40 cm⁻¹.", "By the unsettled areas, the line of largest area above 50 cm⁻¹, at 136 cm⁻¹ and of symmetry A1, has an efficiency of 26973 × 10⁻⁹ per cm and steradian, and 40% of the area of all the transverse lines above 50 cm⁻¹. Together, they have 66640 × 10⁻⁹ per cm and steradian.", "In the vibration at 136 cm⁻¹, with the largest move of an atom taken as 0.1 Å, the first-order changes of length include +0.02 Å for Si–Te (2.53 Å long), +0.02 Å for Ag–Se (2.61 Å long), +0.03 Å for Ag–Te (2.76 Å long), −0.11 Å for Hg–Te (2.78 Å long) and −0.03 Å for Hg–Se (2.85 Å long).", "With a least direct gap of only 0.23 eV in r²SCAN+rVV10, the Raman strengths are rough, and in our test a gap of 1.2 eV gave ZnO the wrong strongest line. They grow fast as a gap narrows, so any error in the gap shows in them, and a laser of 2.33 eV that is near the real gap, or above it, gives other strengths, by resonance.", "The lowest frequency is too near zero to tell whether the crystal would distort, since for such a vibration a real one under 33 cm⁻¹ can't be told from an imaginary one.", "Polar modes are given at their transverse frequencies, with only the Raman area that is scattered within about 15 cm⁻¹ of those. Their longitudinal and oblique waves scatter at other frequencies, up to 399 cm⁻¹, and are left out of the lines, the total and the shares."]}, "run_times": {"this_property": ["r²SCAN+rVV10 finite-difference Γ-point phonons with their ground state, 2 runs (8 atoms): 72 s (180 k-points) and 6.9 min (768 k-points) on 16 vCPUs (AMD EPYC).", "r²SCAN DFPT permittivity and Born charges with their ground state (8 atoms, 180 k-points, further k-points of its own for the field's response): 3.1 min on 16 vCPUs (Intel Xeon).", "r²SCAN DFPT Raman tensors and χ⁽²⁾ with their ground state (8 atoms, 4×4×4 k-mesh, 7×7×7 k-mesh for the density and further k-points of its own for the field's response): 35 min on 16 vCPUs (Intel Xeon).", "Together these used 12 vCPU-hours."]}}